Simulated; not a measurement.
{"formula": "MgGa2O4", "space_group": "Fd-3m", "property": "band gap", "method": {"name": "HSE06, without phonons or spin–orbit coupling, but for the values that name the coupling", "program": "dft"}, "caution": "The crystal's structure or ground state is in some doubt; see the notes after the results.", "structure": {"origin_choice": 2, "cell": {"a": 8.339}, "sites": [["Mg", "8a", 0.125, 0.125, 0.125], ["Ga", "16d", 0.5, 0.5, 0.5], ["O", "32e", 0.2613, 0.2613, 0.2613]], "relaxed_in": "r²SCAN", "starting_structure": "a calculated one from the Open Quantum Materials Database"}, "values": {"band_gap_eV": 5.14, "gap_type": "direct", "valence_top_at": "Γ", "conduction_bottom_at": "Γ", "least_direct_gap_eV": 5.14, "band_gap_with_spin_orbit_eV": 5.13}, "ground_state": {"method": "r²SCAN", "program": "dft", "energy_above_hull_meV_per_atom": 20, "band_gap_eV": 4.11, "magnetic_order": "none"}, "notes_on_the_results": {"notes": ["The gap with spin–orbit coupling is HSE06's, less the 0.01 eV that the coupling takes from the gap in r²SCAN on this structure.", "The remaining notes are on the crystal's structure and ground state.", "The crystal lies 20 meV per atom above another structure of this formula, one from OQMD in space group P4_122."], "on_the_method": {"known_error": "In our tests on crystals other than halides to which it gave 4 to 6 eV, HSE06 missed 14 measured band gaps by 0.4 eV on average, nearly always too narrow, and 28 edges of absorption by as much, either way."}}, "run_times": {"this_property": ["HSE06 single point with band energies (14 atoms, 4×4×4 k-mesh, bands at 2 k-points): 13 s on 16 vCPUs (AMD EPYC).", "r²SCAN+SOC single point with band energies (14 atoms, 4×4×4 k-mesh, with a search for the band edges over many further k-points): 4 s on 16 vCPUs (AMD EPYC).", "Together these used 4.5 vCPU-minutes.", "Of these, the runs added for a study of the band edges with spin–orbit coupling (methods run: r²SCAN+SOC) used 64 vCPU-seconds.", "A calculation may also rest on runs that weren't added for it."]}}